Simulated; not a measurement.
{"formula": "VPd4Pt3", "space_group": "Pmmn", "property": "magnetic ground state among collinear orders", "method": {"name": "r²SCAN", "program": "dft", "known_error": "On metals of V to Ni other than oxides and halides in our tests, it told rightly whether a magnet has a net moment or is an antiferromagnet in 82 of 96, made strong magnets' net moments 14% too large on average, and gave moments to 13 of 22 that have no magnetic order. Its competing phases and elements may have used any of our builds. Put on one zero, their energies agreed within 0.13 meV per atom in nine of ten, but about one magnetic run in fifty ended in another state."}, "notes": ["The moments are spins alone, and a site's is that within a sphere whose radius is about 0.4 of its atom's shortest bond.", "A label such as Pd1 counts that element's sites, in the structure's order.", "The values with spin–orbit coupling rest on a further run, with no atom moved and the spins started along c. All the others leave it out.", "Plain r²SCAN's moments in the antiferromagnetic metals that we tested were about right where the measured ones are large, but 1 to 2 μB too high where those are about 2 μB or less. Plain r²SCAN also gives moments, small or large, to many metals that have no magnetic order."], "caution": "Some of these results are doubtful; see the notes after them.", "values": {"magnetic_order": "antiferromagnetic", "kind_of_order_is_decided_in_this_method": true, "net_moment_μB_per_formula_unit": 0.0, "site_moments_μB": {"V": [0.88, -0.88], "Pd1": [0.05, -0.05], "Pd2": [0.05, -0.05], "Pt1": [0.05, -0.05]}, "with_spin_orbit": {"sizes_of_spin_moments_μB": {"V": 0.91}}, "without_it_on_the_same_k_points": {"sizes_of_spin_moments_μB": {"V": 0.87}}, "list_of_orders": [{"order": "the ground state's order (spins opposed in all of the V–V pairs at 3.88 Å, half at 4.72 Å and half at 7.42 Å)", "energy_meV_per_magnetic_atom": -6.7}, {"order": "spins opposed in half of the V–V pairs at 3.88 Å, 3/4 at 4.72 Å and 3/4 at 7.42 Å", "energy_meV_per_magnetic_atom": -0.6}, {"order": "parallel spins on V (0.6 μB on V)", "energy_meV_per_magnetic_atom": 0}, {"order": "spins opposed in none of the V–V pairs at 3.88 Å, none at 4.72 Å and all at 7.42 Å", "energy_meV_per_magnetic_atom": 0.9}]}, "structure": {"origin_choice": 2, "cell": {"a": 3.885, "b": 7.819, "c": 7.787}, "sites": [["V", "2a", 0.25, 0.25, 0.1164], ["Pd", "2a", 0.25, 0.25, 0.6253], ["Pd", "2b", 0.25, 0.75, 0.6316], ["Pd", "4e", 0.25, 0.0013, 0.3707], ["Pt", "2b", 0.25, 0.75, 0.1181], ["Pt", "4e", 0.25, 0.5052, 0.877]], "relaxed_in": "r²SCAN", "starting_structure": "a calculated one from the Alexandria database"}, "ground_state": {"method": "r²SCAN", "program": "dft", "energy_above_hull_meV_per_atom": 18}, "notes_on_the_results": {"notes": ["By their coarse meshes of k-points, the list's energies can be several meV off.", "The crystal lies 18 meV per atom above another structure of this formula, one from Alexandria in space group Immm.", "Spins are opposed in all of the V–V pairs at 3.88 Å and in half at 4.73 Å. The spins form alternating (102) layers, 2.8 Å apart. DFT often gives a metal weak moments that the real one lacks, so this one's may not be real.", "This is the lowest state found from eight collinear starts. The list's distances and energies, per V, are from rougher runs with fewer k-points, on the structure relaxed from parallel spins. With the two compared states relaxed and with the full k-points, this state lies 5.5 meV per V below the state whose large V spins are parallel. The list leaves out further states, from +1.0 up."]}}